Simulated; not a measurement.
{"material": "amorphous Y₀.₈Pr₀.₂O₁.₅ on monolayer MoS₂", "family": "amorphous insulators on monolayer channels", "design": {"channel": "MoS2", "host": "Y", "guest": "Pr", "share": 0.2, "nitrogen": 0}, "what": "one periodic stack of amorphous Y₀.₈Pr₀.₂O₁.₅ and monolayer MoS₂, with two interfaces", "formula": "Mo12Pr9Y35H8O70S24", "method": "A stack is periodic, with one perfect trigonal prismatic sheet of 12 formula units between the two faces of a film of the insulator. The film was melted and quenched alone by the learned potential PET-MAD, with every mass set to 25 u, and four hydrogens on each face, which extra anions balance (two H₂O in an oxide). Restraints kept it within 21 Å, the anions apart, and each hydrogen on an anion near its face. That potential, with D3's dispersion, laid the sheet on the film and set the stack's height. Then r²SCAN+rVV10 relaxed its atoms for up to about eight steps at Γ, and r²SCAN at one other k-point lined up the sheet and the film's middle by the potentials at their atoms. The insulator's edges are medians over 6 cells of the glass alone, which PET-MAD quenched and r²SCAN relaxed. They are from PBE0 with 1/ε∞ of exact exchange, in one snapshot of PET-MAD's zero-point and 300 K vibrations. The sheet is cut from the 2H crystal, as r²SCAN+rVV10 relaxes that. Its edges are the free sheet's in HSE06, each moved as spin–orbit coupling moves r²SCAN's. The code is our DFT code, but for the crystal, the spin–orbit shifts and the glass's ε∞, which are VASP's.", "check_against_measurements": {"summary": "This method failed its check, against 20 barriers for holes by photoemission on MoS₂ and WS₂ of one or more layers. A change of insulator was 1.31 eV off (root mean square), where 0.5 was allowed and predicting no change gives 1.28. The values were 1.0 eV off, and the worst, one each of TiO₂ and ZnO, 2.5 eV. Three changes of channel on silica were 0.95 eV off, against 0.57. Six conduction edges by internal photoemission were from 0.4 eV too low to 1.4 eV too high. These figures are from before hydrogen was tethered to the anions in the melt. The channel's gap, which the barrier for electrons subtracts, is unchecked, as are the density, the permittivity and the bonds.", "properties": {}}, "known_limit": "Where our DFT code holds a lanthanide's 4f shell in the core, it uses pslibrary's PAW files with an added f projector. That projector was set by agreement with VASP, so a repeat in VASP isn't wholly independent.", "caveats": ["The barriers rest on the dipoles of the film's faces, which the potential and the assumed amount of hydrogen set, and the standard errors leave that out. The potential feels no long-range field, and nothing keeps a film unpolarised. So a stack's barriers are for the film's middle, between faces whose own can differ by 2 eV. An insulator that is grown on a sheet may meet it quite differently, and its screening of the sheet's gap isn't included.", "A stack has a gap if r²SCAN gives it over 0.3 eV at its one k-point. The others are averaged in, and the mean is unsound if they are the majority.", "The learned potential treated Pr as La. DFT has Pr with its 4f shell in the core, so the edges leave out any 4f levels.", "By our own rule, a cell is partly crystallised if its cations' strongest Bragg peak is over half a perfect crystal's. Glassy ones have 0.15 to 0.4 of it, and some lie between.", "The hybrid's gaps of these glasses can miss those of real films by about 2 eV either way. Silica's is 9.9 eV against a measured 8.9 (Afanas'ev and Stesmans, 2000).", "The quick quench leaves defects in some films, such as molecules of water, or silicon with under four anions."], "this_stack": {"electron_barrier_ev": 3.995, "hole_barrier_ev": -0.652, "r2scan_gap_at_one_k_point_ev": 0.501}, "mean_of_all_stacks": {"electron_barrier_ev": 3.466, "hole_barrier_ev": -0.124, "percent_with_a_gap": 100.0}, "partly_crystallised": false, "strongest_bragg_peak_of_the_cations": 0.42, "closest_pair_across_without_hydrogen": {"atoms": "S–O", "angstrom": 2.95}, "hydrogens_on_no_anion": 0, "oxygens_with_two_or_more_hydrogens": 0, "quench_ps": 13.8, "structure_from_learned_potential": {"lattice_angstrom": [[11.0, 0.0, 0.0], [-5.5, 9.526, 0.0], [0.0, 0.0, 25.051]], "sites_fractional": [["Mo", 0.1734, 0.6632, 0.0555], ["S", 0.8414, 0.3301, 0.9928], ["S", 0.8407, 0.3315, 0.117], ["Mo", 0.3413, 0.9968, 0.055], ["S", 0.0083, 0.6651, 0.9929], ["S", 0.0061, 0.6622, 0.1177], ["Mo", 0.1741, 0.1655, 0.0549], ["S", 0.8415, 0.8328, 0.9947], ["S", 0.8397, 0.829, 0.1167], ["Mo", 0.3408, 0.501, 0.0534], ["S", 0.007, 0.1647, 0.9933], ["S", 0.0097, 0.1671, 0.1178], ["Mo", 0.5085, 0.8311, 0.0555], ["S", 0.1722, 0.4979, 0.9925], ["S", 0.1745, 0.4975, 0.1171], ["Mo", 0.5094, 0.3314, 0.0527], ["S", 0.1724, 0.9976, 0.9942], ["S", 0.1746, 0.9972, 0.1168], ["Mo", 0.6723, 0.6625, 0.0544], ["S", 0.34, 0.3315, 0.9914], ["S", 0.3462, 0.3381, 0.1137], ["Mo", 0.8409, 0.9994, 0.056], ["S", 0.5084, 0.6667, 0.9921], ["S", 0.5058, 0.6639, 0.1166], ["Mo", 0.6746, 0.1641, 0.055], ["S", 0.3418, 0.829, 0.9937], ["S", 0.3412, 0.831, 0.1176], ["Mo", 0.8416, 0.4973, 0.0542], ["S", 0.5078, 0.1622, 0.9918], ["S", 0.5075, 0.1659, 0.1163], ["Mo", 0.0074, 0.8293, 0.0557], ["S", 0.6761, 0.4991, 0.9913], ["S", 0.674, 0.4943, 0.1152], ["Mo", 0.0078, 0.3316, 0.0552], ["S", 0.6749, 0.9976, 0.9934], ["S", 0.6732, 0.9989, 0.1177], ["Y", 0.7666, 0.3443, 0.648], ["O", 0.945, 0.5387, 0.6892], ["O", 0.8389, 0.7637, 0.8715], ["O", 0.6536, 0.8798, 0.8365], ["O", 0.7393, 0.1987, 0.471], ["Y", 0.3603, 0.061, 0.2632], ["Pr", 0.6585, 0.9258, 0.508], ["Y", 0.9812, 0.9505, 0.5695], ["O", 0.6812, 0.5063, 0.6631], ["O", 0.8255, 0.5282, 0.2777], ["Y", 0.2767, 0.4701, 0.7904], ["O", 0.8239, 0.6141, 0.7856], ["Y", 0.8847, 0.699, 0.4609], ["O", 0.5368, 0.8246, 0.6036], ["O", 0.9305, 0.7244, 0.5521], ["Pr", 0.0154, 0.2757, 0.5219], ["O", 0.8011, 0.8175, 0.6317], ["Y", 0.7547, 0.0163, 0.643], ["O", 0.1271, 0.8037, 0.4482], ["O", 0.082, 0.4437, 0.757], ["Y", 0.8006, 0.0497, 0.7755], ["O", 0.6752, 0.933, 0.4174], ["Y", 0.8755, 0.4392, 0.772], ["O", 0.3804, 0.4351, 0.4071], ["O", 0.7895, 0.4818, 0.4195], ["Y", 0.0322, 0.8233, 0.8168], ["O", 0.4618, 0.4842, 0.5851], ["O", 0.4157, 0.603, 0.854], ["O", 0.8681, 0.8924, 0.486], ["Y", 0.6248, 0.6321, 0.8271], ["O", 0.6012, 0.5677, 0.3314], ["O", 0.0361, 0.2656, 0.4199], ["O", 0.3519, 0.864, 0.678], ["O", 0.0091, 0.501, 0.4886], ["Y", 0.6682, 0.4043, 0.3455], ["Y", 0.5556, 0.7001, 0.3945], ["Pr", 0.0453, 0.519, 0.2621], ["O", 0.1705, 0.0312, 0.3056], ["Y", 0.5608, 0.066, 0.4076], ["O", 0.1844, 0.7745, 0.2814], ["O", 0.2502, 0.917, 0.8846], ["O", 0.9817, 0.3757, 0.6042], ["O", 0.4337, 0.2543, 0.5187], ["O", 0.2699, 0.5656, 0.6606], ["Y", 0.8987, 0.3581, 0.4118], ["O", 0.8467, 0.9757, 0.2273], ["O", 0.3497, 0.6873, 0.7626], ["O", 0.5129, 0.2413, 0.4143], ["O", 0.627, 0.9447, 0.7213], ["O", 0.3759, 0.1657, 0.6902], ["O", 0.608, 0.1117, 0.6304], ["O", 0.6558, 0.6201, 0.2214], ["Y", 0.9436, 0.022, 0.4096], ["O", 0.0887, 0.1392, 0.644], ["Pr", 0.3158, 0.2296, 0.6023], ["Y", 0.0644, 0.1459, 0.2651], ["O", 0.6647, 0.3001, 0.7321], ["O", 0.5227, 0.0014, 0.2569], ["O", 0.2377, 0.718, 0.5619], ["O", 0.3724, 0.97, 0.3545], ["Y", 0.7457, 0.0852, 0.286], ["Y", 0.4225, 0.4491, 0.4914], ["O", 0.1821, 0.0643, 0.8077], ["O", 0.9025, 0.8001, 0.379], ["O", 0.4539, 0.0269, 0.8034], ["Y", 0.5146, 0.3915, 0.7249], ["O", 0.046, 0.504, 0.352], ["Y", 0.6996, 0.5991, 0.5836], ["Y", 0.3265, 0.219, 0.3689], ["Y", 0.2109, 0.4495, 0.3643], ["O", 0.0723, 0.837, 0.723], ["Y", 0.3939, 0.9304, 0.5948], ["Pr", 0.3759, 0.799, 0.8426], ["O", 0.2389, 0.4657, 0.5178], ["O", 0.1409, 0.15, 0.5284], ["O", 0.4744, 0.273, 0.2977], ["O", 0.1321, 0.7006, 0.8077], ["Y", 0.3926, 0.7938, 0.3007], ["Y", 0.1435, 0.0685, 0.721], ["O", 0.7615, 0.4321, 0.5696], ["O", 0.9091, 0.9431, 0.7514], ["O", 0.8381, 0.2458, 0.8243], ["O", 0.7273, 0.2215, 0.3502], ["Y", 0.1657, 0.6887, 0.7197], ["Y", 0.8352, 0.717, 0.707], ["Y", 0.0054, 0.5736, 0.5681], ["O", 0.2334, 0.3078, 0.3132], ["Y", 0.1344, 0.8588, 0.3586], ["Y", 0.3571, 0.6099, 0.5815], ["O", 0.355, 0.6838, 0.3822], ["Y", 0.269, 0.0377, 0.4881], ["Y", 0.0858, 0.3453, 0.6781], ["Y", 0.4829, 0.7324, 0.6955], ["O", 0.9002, 0.0328, 0.3256], ["O", 0.5871, 0.6318, 0.7398], ["O", 0.6576, 0.5548, 0.4939], ["O", 0.2366, 0.9935, 0.5756], ["O", 0.4877, 0.6916, 0.4858], ["O", 0.9547, 0.2723, 0.2586], ["O", 0.1637, 0.057, 0.4158], ["Pr", 0.2549, 0.6935, 0.4675], ["Y", 0.6538, 0.3418, 0.491], ["Pr", 0.4299, 0.4563, 0.2583], ["O", 0.2731, 0.198, 0.2181], ["O", 0.2672, 0.3322, 0.7261], ["O", 0.4328, 0.9577, 0.4905], ["Pr", 0.7895, 0.7822, 0.293], ["O", 0.8487, 0.0594, 0.5651], ["Y", 0.5048, 0.0668, 0.7173], ["O", 0.4888, 0.3937, 0.8125], ["O", 0.6096, 0.8257, 0.3143], ["O", 0.2905, 0.564, 0.2766], ["Pr", 0.3832, 0.1566, 0.8477], ["O", 0.8638, 0.1954, 0.7008], ["H", 0.7727, 0.5313, 0.2471], ["H", 0.6743, 0.6499, 0.1849], ["H", 0.8213, 0.9621, 0.1902], ["H", 0.267, 0.1941, 0.1798], ["H", 0.8467, 0.7965, 0.9076], ["H", 0.6961, 0.8948, 0.8713], ["H", 0.8124, 0.2359, 0.8611], ["H", 0.229, 0.9004, 0.9219]]}, "structure_after_r2scan": {"lattice_angstrom": [[11.0, 0.0, 0.0], [-5.5, 9.526, 0.0], [0.0, 0.0, 25.051]], "sites_fractional": [["Mo", 0.2304, 0.715, 0.0434], ["S", 0.8967, 0.3813, 0.9811], ["S", 0.8963, 0.3816, 0.1063], ["Mo", 0.3973, 0.0483, 0.043], ["S", 0.0611, 0.7127, 0.9821], ["S", 0.0632, 0.7144, 0.1059], ["Mo", 0.2304, 0.2165, 0.0441], ["S", 0.8978, 0.8845, 0.9824], ["S", 0.8971, 0.8806, 0.1056], ["Mo", 0.3969, 0.5495, 0.0427], ["S", 0.0634, 0.2156, 0.9816], ["S", 0.0638, 0.2164, 0.1068], ["Mo", 0.5643, 0.8822, 0.0435], ["S", 0.2297, 0.5485, 0.9805], ["S", 0.231, 0.5493, 0.1059], ["Mo", 0.5633, 0.3822, 0.0431], ["S", 0.2308, 0.0515, 0.9813], ["S", 0.2309, 0.0475, 0.1054], ["Mo", 0.73, 0.7147, 0.0432], ["S", 0.396, 0.3821, 0.9805], ["S", 0.3986, 0.3849, 0.1055], ["Mo", 0.8972, 0.0497, 0.0445], ["S", 0.5642, 0.7157, 0.9804], ["S", 0.5633, 0.7155, 0.1054], ["Mo", 0.7301, 0.2151, 0.0436], ["S", 0.3981, 0.8813, 0.9807], ["S", 0.3971, 0.882, 0.1057], ["Mo", 0.8953, 0.5471, 0.0435], ["S", 0.5636, 0.2153, 0.9805], ["S", 0.5627, 0.2152, 0.1056], ["Mo", 0.0639, 0.8819, 0.0434], ["S", 0.7297, 0.5485, 0.9805], ["S", 0.7296, 0.5476, 0.1056], ["Mo", 0.0636, 0.3824, 0.0438], ["S", 0.7315, 0.049, 0.9813], ["S", 0.7293, 0.0489, 0.1065], ["Y", 0.7597, 0.3267, 0.6536], ["O", 0.951, 0.4883, 0.6991], ["O", 0.8271, 0.7595, 0.8746], ["O", 0.6334, 0.868, 0.8378], ["O", 0.7212, 0.1806, 0.4762], ["Y", 0.3542, 0.0557, 0.2706], ["Pr", 0.6426, 0.9144, 0.5108], ["Y", 0.9648, 0.935, 0.5732], ["O", 0.6864, 0.5022, 0.6695], ["O", 0.8128, 0.525, 0.2821], ["Y", 0.2693, 0.4376, 0.7935], ["O", 0.8014, 0.5985, 0.7901], ["Y", 0.8688, 0.685, 0.4646], ["O", 0.5202, 0.8115, 0.6075], ["O", 0.9165, 0.7096, 0.5551], ["Pr", 0.0013, 0.2589, 0.5261], ["O", 0.7832, 0.8028, 0.6351], ["Y", 0.7362, 0.9971, 0.6447], ["O", 0.1116, 0.791, 0.4507], ["O", 0.0544, 0.3645, 0.7732], ["Y", 0.7948, 0.0494, 0.7764], ["O", 0.6599, 0.9228, 0.419], ["Y", 0.8768, 0.4262, 0.7815], ["O", 0.3668, 0.4208, 0.4124], ["O", 0.7741, 0.4667, 0.4251], ["Y", 0.0102, 0.7986, 0.8159], ["O", 0.4496, 0.4722, 0.5922], ["O", 0.4028, 0.5893, 0.8601], ["O", 0.8485, 0.8756, 0.4883], ["Y", 0.6121, 0.6219, 0.8298], ["O", 0.5857, 0.5565, 0.3369], ["O", 0.0181, 0.2478, 0.4252], ["O", 0.3417, 0.8532, 0.6829], ["O", 0.9987, 0.4852, 0.4906], ["Y", 0.6554, 0.3947, 0.3513], ["Y", 0.5409, 0.6902, 0.3995], ["Pr", 0.029, 0.5047, 0.2714], ["O", 0.1569, 0.0195, 0.3069], ["Y", 0.5432, 0.0525, 0.4119], ["O", 0.165, 0.7551, 0.2873], ["O", 0.215, 0.8821, 0.8805], ["O", 0.9685, 0.3594, 0.6057], ["O", 0.4178, 0.2403, 0.5239], ["O", 0.2463, 0.5581, 0.6646], ["Y", 0.8797, 0.3402, 0.4179], ["O", 0.8474, 0.9522, 0.2273], ["O", 0.3209, 0.6554, 0.7655], ["O", 0.4993, 0.2297, 0.4185], ["O", 0.6131, 0.9282, 0.7255], ["O", 0.3637, 0.1501, 0.6931], ["O", 0.5926, 0.0977, 0.6341], ["O", 0.6343, 0.6025, 0.2217], ["Y", 0.9251, 0.0062, 0.4131], ["O", 0.0688, 0.1222, 0.6477], ["Pr", 0.2965, 0.218, 0.6075], ["Y", 0.052, 0.1342, 0.2695], ["O", 0.6529, 0.2862, 0.7376], ["O", 0.5068, 0.9871, 0.2579], ["O", 0.2235, 0.7061, 0.5658], ["O", 0.3605, 0.9636, 0.3549], ["Y", 0.7294, 0.0708, 0.2911], ["Y", 0.4109, 0.4384, 0.497], ["O", 0.1603, 0.0459, 0.8076], ["O", 0.8868, 0.7862, 0.3812], ["O", 0.437, 0.0053, 0.8065], ["Y", 0.509, 0.3795, 0.727], ["O", 0.0279, 0.4844, 0.3586], ["Y", 0.6886, 0.5841, 0.5887], ["Y", 0.3128, 0.2088, 0.3746], ["Y", 0.1935, 0.4321, 0.3734], ["O", 0.0497, 0.8147, 0.7239], ["Y", 0.3785, 0.9192, 0.5993], ["Pr", 0.3547, 0.7739, 0.8413], ["O", 0.227, 0.4518, 0.5228], ["O", 0.1254, 0.1325, 0.5316], ["O", 0.4615, 0.2667, 0.303], ["O", 0.0856, 0.6506, 0.8057], ["Y", 0.376, 0.7792, 0.3042], ["Y", 0.1281, 0.0486, 0.7211], ["O", 0.7493, 0.4171, 0.5747], ["O", 0.8938, 0.9299, 0.7547], ["O", 0.8027, 0.2221, 0.8329], ["O", 0.7103, 0.2076, 0.3539], ["Y", 0.1517, 0.6768, 0.7185], ["Y", 0.8088, 0.7133, 0.7123], ["Y", 0.9912, 0.5555, 0.5693], ["O", 0.2135, 0.2947, 0.3197], ["Y", 0.1188, 0.8479, 0.3627], ["Y", 0.3407, 0.5961, 0.5863], ["O", 0.3387, 0.6707, 0.386], ["Y", 0.2505, 0.0258, 0.4935], ["Y", 0.0681, 0.3332, 0.6838], ["Y", 0.4643, 0.7181, 0.6997], ["O", 0.8843, 0.0182, 0.3279], ["O", 0.5723, 0.6208, 0.7443], ["O", 0.6438, 0.5389, 0.4995], ["O", 0.2197, 0.9796, 0.581], ["O", 0.4736, 0.679, 0.4891], ["O", 0.9324, 0.2517, 0.2593], ["O", 0.1477, 0.0427, 0.4186], ["Pr", 0.2439, 0.6857, 0.4721], ["Y", 0.6372, 0.3262, 0.4974], ["Pr", 0.4163, 0.4486, 0.267], ["O", 0.269, 0.2089, 0.2184], ["O", 0.2722, 0.332, 0.7205], ["O", 0.4167, 0.9428, 0.4933], ["Pr", 0.7725, 0.7673, 0.2972], ["O", 0.8333, 0.0429, 0.5676], ["Y", 0.4976, 0.0569, 0.7204], ["O", 0.458, 0.3739, 0.8155], ["O", 0.5935, 0.8127, 0.3166], ["O", 0.2723, 0.5513, 0.2792], ["Pr", 0.361, 0.1347, 0.8471], ["O", 0.8416, 0.1761, 0.7008], ["H", 0.759, 0.5227, 0.251], ["H", 0.6514, 0.6542, 0.189], ["H", 0.8255, 0.937, 0.19], ["H", 0.2657, 0.2094, 0.1801], ["H", 0.8377, 0.8441, 0.8901], ["H", 0.6648, 0.8933, 0.8742], ["H", 0.7225, 0.1835, 0.8562], ["H", 0.1642, 0.8413, 0.913]]}, "definitions": "The barrier for holes is the channel's valence edge less the insulator's, and that for electrons is the insulator's conduction edge less the channel's. By our own rule, the glass's valence edge passes over one filled level for every 20 anions, which in oxides usually puts it 0.2 to 0.7 eV under the highest, and with nitrogen can put it further. Its conduction edge passes over up to as many empty levels that are spread over fewer than ten atoms.", "run_times": ["r²SCAN and HSE06 on the channel in our DFT code, 2 runs (3 to 12 atoms): 8 to 30 s each on 16 vCPUs (AMD EPYC, Intel Xeon).", "melt, quench and vibrations of the glass with PET-MAD, 6 runs (100 atoms): 2,038 to 2,684 s each on 4 vCPUs (AMD EPYC).", "r²SCAN relaxation of the glass in our DFT code, 6 runs (100 atoms): 202 to 702 s each on 16 vCPUs (AMD EPYC).", "levels of the glass in our DFT code, once with HSE06 and twice with dielectric-dependent PBE0, 6 runs (100 atoms): 234 to 413 s each on 16 vCPUs (AMD EPYC, Intel Xeon).", "melt and quench of the film with PET-MAD, 16 runs (122 atoms): 1,255 to 2,001 s each on 4 vCPUs (AMD EPYC).", "relaxation of the sheet on the film with PET-MAD and D3, 16 runs (158 atoms): 314 to 650 s each on 4 vCPUs (AMD EPYC, Intel Xeon).", "r²SCAN+rVV10 relaxation of the stack in our DFT code, 15 runs (158 atoms): 95 to 262 s each on 16 vCPUs (AMD EPYC, Intel Xeon).", "r²SCAN+rVV10 relaxation of the stack in our DFT code, with no result as it stopped with an error, 2 runs: 25 to 27 s each on 16 vCPUs (AMD EPYC)."]}